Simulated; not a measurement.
{"formula": "YbH2", "space_group": "Fm-3m", "property": "Bader charges", "method": {"name": "r²SCAN, with Bader's analysis of the density", "program": "our DFT code", "known_error": "In our tests on over 100 crystals, our DFT code's and VASP's mean charges of an element differed by 0.01 e in the median, and by about 0.3 e at most, in perchlorates, where our DFT code's match a calculation with all the electrons."}, "notes": ["A Bader charge is not an oxidation state: in a salt it's usually smaller, and in an alloy it also counts how the atoms share the space.", "Our own script averages the atoms' charges, and gives any maximum of the density on a bond between two like atoms of a non-metal or metalloid to those atoms.", "Electrons between the atoms, as in an electride, count as an atom's unless the density has a maximum there.", "The values leave out spin–orbit coupling.", "The remaining notes are on the crystal's structure and ground state.", "r²SCAN binds trivalent Yb too weakly, by about 0.6 eV for each Yb atom beyond its usual error, and divalent YbCl₂ by 0.4, in our tests against measurement. It also puts Yb's filled 4f levels too high, which narrows the gap of a compound of divalent Yb or closes it."], "caution": "The crystal's structure or ground state is in some doubt; see the notes after the results.", "values": {"mean_charges_e": {"Yb": 1.54, "H": -0.77}, "mean_basin_volumes_Å3": {"Yb": 16.1, "H": 9.7}}, "structure": {"cell": {"a": 5.217}, "sites": [["Yb", "4a", 0, 0, 0], ["H", "8c", 0.25, 0.25, 0.25]], "relaxed_in": "r²SCAN", "starting_structure": "a calculated one from the Materials Project"}, "ground_state": {"method": "r²SCAN", "program": "our DFT code", "energy_above_hull_meV_per_atom": 0, "magnetic_order": "antiferromagnetic", "kind_of_order_is_decided_in_this_method": false}, "notes_on_the_results": {"notes": ["The remaining notes are on the crystal's structure and ground state.", "The magnetic order is undecided, since the lowest states are too close to rank with confidence. DFT often gives a metal weak moments that the real one lacks, so this one's may not be real.", "Spin–orbit coupling takes the ground state's density of states at the Fermi level from 1.13 to 1.55 per eV per atom. So large a change may come from a sharp peak, and is then unreliable."]}, "run_times": {"this_property": ["Our DFT code, r²SCAN single point with Bader charges (6 atoms, 2,916 k-points, spin-polarised): 41 s on 16 vCPUs (AMD EPYC)."]}}